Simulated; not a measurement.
{"formula": "MgCd2ZnSe4", "space_group": "I-4", "property": "phonon spectrum", "method": {"name": "harmonic phonons by finite displacements in r²SCAN+rVV10", "program": "The DFT code for the forces and phonopy 4.13 for the interpolation, with our own scripts for the force constants and sums", "known_error": "In our tests of r²SCAN on insulators without moments, the highest optical frequency at Γ, without any longitudinal shift, was typically 1.3% from the measured one (91 crystals) and the entropy at 298 K 1.2% (62), with nine in ten within about 6 and 4%, but one soft polar mode was 30% too low."}, "notes": ["The force constants are from frozen waves at 4 distinct wavevectors, on a superlattice that is at least 11 Å across.", "The LO–TO splitting is from Born charges and ε∞ found by perturbation theory with r²SCAN.", "The optical frequencies at Γ are without the shift of the longitudinal modes.", "The sums over the modes are given whether or not the crystal survives to each temperature, and leave out anharmonicity and thermal expansion.", "An instability between the calculated wavevectors could be missed, as could a weak one to a uniform strain.", "The Debye temperature is that of a Debye spectrum with the same mean frequency, and can lie far from the usual one, which rests on the sound waves.", "The dispersion's lines are in the reciprocal axes of the conventional cell, and run from Γ up to the wave that doubles the primitive cell. A point with * is interpolated, which is least sure for the lowest branches, and can make a real mode imaginary. At ζ = 0 the longitudinal modes have their shift for that direction.", "Wavevectors q are in the reciprocal axes of the conventional cell.", "The remaining notes are on the crystal's structure and ground state.", "The gap in r²SCAN+rVV10 is typically 20 to 30% too narrow, by our tests."], "values": {"has_imaginary_modes": false, "highest_frequency_cm-1": 314, "optical_frequencies_at_gamma_cm-1": [50, 50, 61, 70, 84, 84, 158, 158, 167, 170, 172, 181, 181, 183, 184, 200, 200, 210, 283, 283, 296], "highest_longitudinal_frequency_at_gamma_cm-1": 314, "frequencies_at_zone_boundary_cm-1": {"q = (1/2, 1/2, 0)": [37, 37, 39, 41, 48, 52, 72, 79, 123, 134, 153, 153, 176, 176, 179, 180, 190, 192, 201, 203, 214, 286, 289, 299], "q = (0, 0, 1)": [40, 40, 46, 46, 51, 53, 68, 68, 99, 116, 167, 167, 179, 180, 180, 181, 184, 194, 200, 200, 223, 287, 287, 312], "q = (1/2, 0, 1/2)": [40, 47, 50, 55, 60, 66, 80, 82, 104, 122, 149, 150, 170, 176, 184, 186, 188, 192, 203, 211, 213, 288, 289, 298]}, "dispersion_cm-1": {"(ζ, 0, 0)": {"ζ = 0": [0, 0, 0, 50, 50, 61, 70, 84, 85, 158, 162, 167, 170, 172, 181, 183, 184, 188, 200, 210, 215, 283, 296, 302], "ζ = 1/4*": [26, 31, 48, 50, 55, 62, 67, 82, 85, 147, 150, 166, 172, 175, 181, 184, 186, 188, 202, 209, 215, 285, 293, 300], "ζ = 1/2*": [39, 48, 48, 51, 65, 68, 76, 82, 100, 132, 136, 160, 169, 173, 184, 186, 189, 192, 203, 210, 213, 288, 292, 296], "ζ = 3/4*": [43, 47, 47, 51, 56, 63, 67, 74, 108, 120, 147, 164, 173, 177, 184, 185, 188, 194, 202, 207, 217, 287, 291, 303], "ζ = 1": [40, 40, 46, 46, 51, 53, 68, 68, 99, 116, 167, 167, 179, 180, 180, 181, 184, 194, 200, 200, 223, 287, 287, 312]}, "(ζ, ζ, 0)": {"ζ = 0": [0, 0, 0, 50, 50, 61, 70, 84, 85, 158, 162, 167, 170, 172, 181, 183, 184, 188, 200, 210, 215, 283, 296, 302], "ζ = 1/8*": [17, 24, 37, 50, 54, 61, 68, 82, 85, 152, 154, 169, 173, 174, 180, 182, 184, 189, 201, 209, 215, 284, 294, 300], "ζ = 1/4*": [29, 43, 47, 51, 60, 64, 67, 78, 87, 145, 148, 164, 172, 176, 181, 185, 186, 190, 202, 208, 215, 286, 293, 297], "ζ = 3/8*": [37, 40, 45, 49, 50, 57, 69, 80, 106, 142, 150, 156, 173, 177, 180, 185, 189, 190, 202, 204, 214, 288, 289, 297], "ζ = 1/2": [37, 37, 39, 41, 48, 52, 72, 79, 123, 134, 153, 153, 176, 176, 179, 180, 190, 192, 201, 203, 214, 286, 289, 299]}, "(0, 0, ζ)": {"ζ = 0": [0, 0, 0, 50, 50, 61, 71, 84, 84, 158, 158, 167, 170, 176, 181, 181, 184, 196, 200, 200, 220, 283, 283, 314], "ζ = 1/4*": [14, 14, 27, 50, 50, 60, 70, 81, 81, 159, 159, 164, 170, 173, 181, 181, 189, 195, 200, 200, 220, 283, 283, 313], "ζ = 1/2*": [26, 26, 49, 49, 49, 57, 69, 75, 75, 148, 163, 163, 173, 175, 181, 181, 190, 195, 200, 200, 221, 285, 285, 313], "ζ = 3/4*": [36, 36, 47, 47, 52, 55, 70, 70, 84, 130, 166, 166, 177, 178, 180, 180, 187, 195, 200, 200, 222, 286, 286, 312], "ζ = 1": [40, 40, 46, 46, 51, 53, 68, 68, 99, 116, 167, 167, 179, 180, 180, 181, 184, 194, 200, 200, 223, 287, 287, 312]}}, "density_of_states": {"bin_width_cm-1": 20, "percent_of_modes": [0, 5, 16, 11, 3, 2, 4, 8, 10, 16, 12, 0, 0, 0, 11, 1]}, "mean_frequency_cm-1": 149, "mean_frequency_by_element_cm-1": {"Mg": 254, "Cd": 100, "Zn": 143, "Se": 149}, "debye_temperature_of_the_mean_frequency_K": 286, "widest_gap_cm-1": 60, "branch_groups": [{"branches": 21, "range_cm-1": [0, 223], "kinetic_energy_percent": {"Se": 54, "Cd": 29, "Zn": 14}}, {"branches": 3, "range_cm-1": [283, 314], "kinetic_energy_percent": {"Mg": 80, "Se": 19}}], "zero_point_energy_meV_per_atom": 27.7, "vibrational_free_energy_meV_per_atom": {"50 K": 27, "100 K": 21, "200 K": -3, "298 K": -38, "600 K": -188, "1000 K": -446}, "vibrational_entropy_J_per_K_mol_atoms": {"50 K": 6.4, "100 K": 15.5, "200 K": 29.3, "298 K": 38.5, "600 K": 55.4, "1000 K": 68.1}, "isochoric_heat_capacity_J_per_K_mol_atoms": {"50 K": 9.4, "100 K": 16.9, "200 K": 22.2, "298 K": 23.6, "600 K": 24.6, "1000 K": 24.8}, "isochoric_specific_heat_at_298_K_J_per_g_K": 0.3, "mean_on_site_force_constant_N_per_m": {"Mg": 102, "Cd": 91, "Zn": 96, "Se": 123}, "rms_displacement_along_one_axis_at_298_K_Å": {"Mg": 0.125, "Cd": 0.136, "Zn": 0.125, "Se": 0.115}, "rms_displacement_along_one_axis_at_0_K_Å": {"Mg": 0.06, "Cd": 0.047, "Zn": 0.05, "Se": 0.045}, "rms_displacement_by_axis_at_298_K_Å": {"Mg": {"c": 0.123, "perpendicular to c": 0.125}, "Cd": {"c": 0.138, "perpendicular to c": 0.135}, "Zn": {"c": 0.124, "perpendicular to c": 0.126}, "Se": {"c": 0.115, "perpendicular to c": 0.115}}}, "structure": {"cell": {"a": 5.946, "c": 11.843}, "sites": [["Mg", "2a", 0, 0, 0], ["Cd", "2b", 0, 0, 0.5], ["Cd", "2c", 0, 0.5, 0.25], ["Zn", "2d", 0, 0.5, 0.75], ["Se", "8g", 0.2299, 0.2579, 0.8716]], "relaxed_in": "r²SCAN+rVV10", "starting_structure": "a calculated one from the Open Quantum Materials Database"}, "ground_state": {"method": "r²SCAN+rVV10", "program": "dft", "energy_above_hull_meV_per_atom": 12, "magnetic_order": "none"}, "notes_on_the_results": {"notes": ["The zone's boundary is listed only where a wave doubles the cell. The softest mode there has 58% of its kinetic energy on Cd and 36% on Se. Cd moves furthest."]}, "run_times": {"this_property": ["r²SCAN+rVV10 single point (8 atoms, 128 k-points): 27 s on 4 vCPUs (AMD EPYC).", "r²SCAN+rVV10 single point, 58 runs: from 13 s (8 atoms, 128 k-points) to 33 s (16 atoms, 64 k-points) on 16 vCPUs (AMD EPYC), summing to 20 min.", "r²SCAN DFPT permittivity and Born charges with their ground state (8 atoms, 75 k-points, further k-points of its own for the field's response): 2.8 min on 4 vCPUs (Intel Xeon Platinum 8375C).", "phonopy, phonon spectrum and thermal properties from given force constants (8 atoms): 4 s on 4 vCPUs (AMD EPYC).", "phonopy, phonon density of states from given force constants (8 atoms): 3 s on 4 vCPUs (AMD EPYC).", "phonopy, phonon dispersion from given force constants (8 atoms): 2 s on 4 vCPUs (AMD EPYC).", "Together these used 5.6 vCPU-hours."]}}